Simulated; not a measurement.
{"formula": "Ag2Ga13", "space_group": "R-3m", "property": "optical response and colour of a metal", "method": {"name": "r²SCAN", "program": "dft", "known_error": "In our tests on 21 metals, its reflectance near 633 nm missed the measured one by 4 percentage points in the median, but by 19 to 28 in copper, TiN and AuAl₂, and in an earlier test by 38 in VN."}, "notes": ["The spectrum is that of independent particles, without local fields or spin–orbit coupling. The free electrons' damping isn't calculated, but taken as 0.1 eV. The transitions between bands are smeared by 0.1 eV, and their lifetimes, which would smooth peaks and dips, are left out.", "A reflectance is a flat surface's at normal incidence, and the colour is that of its mirror reflection in daylight. They and ε are means over polarisations. The film is free-standing and has that mean ε, and the sunlight is AM1.5G. The sphere is far smaller than the wavelength, and a value for a range is a mean over photon energy.", "The lowest plasmon is taken as the first energy at which ε₁ rises through zero with an ε₂ under 2, or under 5 if that zero is sharp. The strongest peak of energy loss can lie far higher. Over 8 eV ε₁ often grazes zero, so the plasmon can be many eV wide, and another zero could have counted. Its energy hasn't been tested against measurement."], "values": {"unscreened_plasma_energy_of_free_electrons_eV": 5.4, "least_unscreened_plasma_energy_over_polarisations_eV": 4.19, "polarisation_of_plasmon_and_onset": "across c", "lowest_plasmon_eV": 13.17, "interband_onset_eV": null, "reflectance_percent": {"450 nm": 74, "550 nm": 74, "633 nm": 75, "650 nm": 74}, "permittivity_at_633_nm": {"ε1": -22, "ε2": 40}, "interband_ε2": {"0.5 eV": 107, "0.75 eV": 81, "1 eV": 63, "1.25 eV": 50, "1.5 eV": 45, "2 eV": 38, "3 eV": 16, "5 eV": 3.4}, "plasmonic_quality_−ε1/ε2_at_633_nm": 0.54, "colour_CIELAB": {"L*": 89, "a*": 0, "b*": 0, "C*": 0}, "sunlight_absorbed_by_an_opaque_piece_percent": 25, "daylight_through_a_10_nm_film_percent": 10, "width_of_hyperbolic_range_eV": 0.0, "absorption_of_a_small_sphere_in_water_um2_per_um3": {"400 to 700 nm": 7.6, "700 to 1350 nm": 2.6}, "mean_interband_ε2_from_800_to_2500_nm": 66}, "structure": {"cell": {"a": 7.58, "c": 17.38}, "sites": [["Ag", "6c", 0, 0, 0.2598], ["Ga", "3a", 0, 0, 0], ["Ga", "18h", 0.1204, 0.8796, 0.3968], ["Ga", "18h", 0.1251, 0.8749, 0.1308]], "relaxed_in": "r²SCAN", "starting_structure": "a calculated one from the Alexandria database"}, "ground_state": {"method": "r²SCAN", "program": "dft", "energy_above_hull_meV_per_atom": 111, "magnetic_order": "none"}, "notes_on_the_results": {"notes": ["The free electrons' plasma energy is 5.40 eV (5.9 across c and 4.2 along c). The plasmon is given for light polarised across c, where the crystal conducts best. With the transitions between bands, the lowest plasmon lies at 13.17 eV, where that polarisation's ε₁ rises through zero and ε₂, with the free electrons' part, is 0.33.", "For light polarised across c, the ε₂ of the transitions between bands is already over 1 at 0.3 eV, the lowest energy that is looked at, so no onset is given. A clear window, in which it stays under 1 just above the plasmon, is looked for only where the plasmon lies under 5 eV.", "At 633 nm, depending on the polarisation, it reflects 75% across c and 73% along c, a contrast of 2 points.", "The absorption of a small sphere of it in water has no strong, clear peak between 0.5 and 5 eV, but rises to 79 μm² per μm³ by 5 eV. The sphere's plasmon needs ε₁ near −3.5 and a small ε₂."]}, "run_times": {"this_property": ["r²SCAN single point with independent-particle optics (15 atoms, 6×6×6 k-mesh, 189 bands, k·p interpolation between the k-points): 1.8 min on 4 vCPUs (Intel Xeon)."]}}